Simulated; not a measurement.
{"title": "Diffusion of V through MoP, by Mo vacancies", "series": ["Guests in MoP, on the Mo site", "V in conducting borides, oxides and phosphides, on a metal's site"], "method": "Plane-wave PAW DFT in our DFT code, in a neutral periodic cell of the ideal crystal, of fixed size, at 0 K, with no zero-point energy or spin–orbit coupling. The learned potential PET-OMat-S 1.0 proposed starting structures, and gives none of the values. r²SCAN relaxed them with quicker settings: a 2×2×2 k-mesh, a smearing of 0.2 eV, coarser grids, larger cores for a host's late metals, and plane waves that fade out around 390 eV. r²SCAN's energies are single points at those structures, on a 5×5×5 mesh (interpolated from a coarser one) with that cutoff at 450 eV and a search for lower electronic and magnetic states, and are extrapolated from a smearing of 0.1 eV to none. PBEsol, RPBE and optB86b-vdW gave single points on the coarse mesh, with spin only where r²SCAN has moments and with those structures stretched to each one's own lattice, and take r²SCAN's correction for the mesh.", "search": "The potential found 11 forms and tried 66 paths between them. r²SCAN then made 12 relaxations, screened the saddles that could matter by single points, and made 6 climbing-image elastic bands, from bent starts. No saddle's vibrations were calculated. The search allows one vacancy, within 5.8 Å of the guest, and at most one host atom on a wrong site, so it leaves out clusters of vacancies. This is diffusion through the perfect lattice, while in a real film grain boundaries are often much faster.", "definitions": "The migration barrier is the highest saddle of the lowest path found on which the guest can travel without end, over the defect's lowest form. The pair has to travel as a whole, so the vacancy must also get round the guest, or leave it and come back. A binding energy is positive where the two attract. The activation energies are the highest saddle over the lone guest on its site, with and without the cost of making the vacancy, and hold at low temperature while few guests are paired. But where a vacancy costs less than the binding energy, most guests on these sites are paired in equilibrium, so the one with equilibrium vacancies counts from the pair, and equals the migration barrier. Clusters aren't allowed for. A guest that prefers another sort of site has to pay that difference too. A removed host atom goes to a reservoir at either of two limits. Each is where the host meets that pure element (body-centred cubic Mo; black P) or, if that comes first, where the other element's vacancies cost nothing. Each method has its own limits, which are named as in r²SCAN. These are outer bounds, which ignore antisites, the host's other compounds and any that the guest would form. A relaxation volume is by how much the defect would swell the crystal at a fixed shape (which the bulk modulus also assumes), and directions are on the conventional cell's three axes.", "known_errors": "Against measurements, the main method's activation energies with equilibrium vacancies, taken at a pure element's chemical potential or midway between the two and not at these records' narrower limits, were 51% off on average (2.25 eV, and at worst 101% too high, for Mo in MoSi₂) for 10 cases in TiC, ZrC, NbC, NiAl, MoSi₂, TiSi₂, CoSi₂ and TiN, and 9 were too high. That misses our mark for the values. The other functionals erred alike. The cell's size and the search's limits explain a part. The rest, which wasn't tested, is probably that real samples are off stoichiometry, and diffuse by clusters of defects or along boundaries. So diffusion in a real film may be many decades faster. The barrier wasn't checked apart from the other terms. In tests, a final mesh 1.6 times as dense moved 9 barriers by 0.01 eV on average (0.4% of their size, and 0.03 eV at most), and 21 vacancies' formation energies by 0.03 eV on average (1.4% of their size, and 0.13 eV at most). Cells of twice the size moved 14 barriers by 0.09 eV on average (3.0% of their size, and 0.39 eV at most), and 12 vacancies' formation energies by 0.07 eV on average (2.3% of their size, and 0.29 eV at most). VASP in our DFT code's place moved 7 barriers by 0.01 eV on average (0.3% of their size, and 0.02 eV at most), and 4 vacancies' formation energies by 0.01 eV on average (0.3% of their size, and 0.02 eV at most). The search can miss a lower path or form. Of 53 routes that a test searched again, twice as hard and with other potentials, 4 ended with a saddle or a resting form over 0.1 eV lower, and 2 with one that much higher, by up to 23% of the barrier. Binding energies are less sure in proportion. The denser mesh moved 7 of them by 0.03 eV on average (9% of their size, and 0.06 eV at most), and the larger cells moved 10 by 0.04 eV (10%, and 0.14 eV at most).", "host": {"name": "MoP", "structure": "WC type", "space_group": "P-6m2 (187)", "r²SCAN lattice constants, Å": [3.236, 3.236, 3.181], "r²SCAN bulk modulus, GPa": 233, "supercell": "128 sites, at least 12.73 Å from their images", "formation energy, eV per atom": {"r²SCAN": -0.71, "PBEsol": -0.76, "RPBE": -0.63, "optB86b-vdW": -0.69}, "r²SCAN mean Bader charges, e": {"Mo": 0.81, "P": -0.81}, "r²SCAN chemical potentials, in eV from the pure elements'": {"Mo-rich": {"Mo": 0.0, "P": -1.41}, "P-rich": {"Mo": -1.41, "P": 0.0}}}, "values": {"migration barrier, eV": {"r²SCAN": 3.99, "PBEsol": 4.12, "RPBE": 3.81, "optB86b-vdW": 3.95}, "vacancy's formation energy, eV": {"against pure Mo": {"r²SCAN": 2.31, "PBEsol": 2.41, "RPBE": 2.08, "optB86b-vdW": 2.24}, "Mo-rich": {"r²SCAN": 2.31, "PBEsol": 2.41, "RPBE": 2.08, "optB86b-vdW": 2.24}, "P-rich": {"r²SCAN": 0.9, "PBEsol": 0.88, "RPBE": 0.82, "optB86b-vdW": 0.87}}, "activation energy with equilibrium vacancies, eV": {"Mo-rich": {"r²SCAN": 6.29, "PBEsol": 6.53, "RPBE": 5.88, "optB86b-vdW": 6.18}, "P-rich": {"r²SCAN": 4.88, "PBEsol": 5.0, "RPBE": 4.63, "optB86b-vdW": 4.81}}, "binding energy of the lowest pair, eV": {"r²SCAN": 0.0, "PBEsol": 0.0, "RPBE": 0.0, "optB86b-vdW": 0.0}, "activation energy at a fixed concentration of vacancies, eV": {"r²SCAN": 3.98, "PBEsol": 4.12, "RPBE": 3.81, "optB86b-vdW": 3.95}, "r²SCAN binding energy of a pair 5.6 Å apart, eV": 0.0, "the path's highest hop that moves the guest": {"in which": "the guest moves 3.25 Å", "its top over the lowest pair, eV": {"r²SCAN": 2.8, "PBEsol": 3.36, "RPBE": 2.91, "optB86b-vdW": 3.16}}, "directions": "That barrier is for travel within the (0 0 1) plane or any equivalent. A vacancy that goes further than 5.8 Å from the guest wasn't tried, and might open more directions at that barrier.", "migration barrier in all three dimensions (an upper bound), eV": {"r²SCAN": 5.33, "PBEsol": 5.66, "RPBE": 5.07, "optB86b-vdW": 5.4}, "agreement": "r²SCAN, PBEsol, RPBE and optB86b-vdW put the migration barrier from 3.81 to 4.12 eV, a spread of 8% of r²SCAN's value."}, "rates": {"about": "Each is log₁₀ of a rate in s⁻¹, as ν exp(−E/kT) with that functional's energy. ν is 4.3 THz, the frequency in a sine-shaped well of the limiting hop's r²SCAN height, length and mass. That leaves out the entropy and the number of equivalent hops, which can add two or more decades, and an error of 0.1 eV is 0.75 decades at 400 °C.", "one pair's passages over the highest saddle": {"100 °C": {"r²SCAN": -41.2, "PBEsol": -43.0, "RPBE": -38.8, "optB86b-vdW": -40.7}, "400 °C": {"r²SCAN": -17.2, "PBEsol": -18.2, "RPBE": -15.9, "optB86b-vdW": -16.9}, "800 °C": {"r²SCAN": -6.1, "PBEsol": -6.7, "RPBE": -5.3, "optB86b-vdW": -5.9}}}, "the lowest form, in r²SCAN": {"form": "The guest is on a site of Mo, 0.0 Å from its centre. Empty site: Mo (5.6 Å from the guest).", "guest's nearest atoms' distances, Å": {"P": [2.41, 2.41, 2.41, 2.41, 2.42, 2.42]}, "guest's Bader charge, e": 1.16, "guest's Bader volume, Å³": 9.6, "guest's moment, μB": 0.0, "relaxation volume, Å³": -5.0, "atoms around the guest (x y z from it, Å)": "P 1.58 -0.91 -1.57; P 1.59 -0.91 1.57; P 0.00 1.83 -1.57; P 0.00 1.83 1.57; P -1.59 -0.92 -1.57; P -1.59 -0.92 1.57; Mo 0.00 0.00 3.19; Mo 0.00 0.00 -3.19; Mo 1.61 -2.80 0.00; Mo 3.23 0.00 0.00; Mo -1.61 -2.80 0.00; Mo 1.61 2.80 0.00; Mo -1.62 2.80 0.00; Mo -3.23 0.00 0.00"}, "the highest saddle, in r²SCAN": {"on a hop in which": "an atom of Mo moves 3.26 Å", "that atom's nearest atoms' distances, Å": {"P": [2.29, 2.29, 2.56, 2.56, 2.85, 2.85], "Mo": [2.66]}, "guest's nearest atoms' distances, Å": {"P": [2.39, 2.39, 2.4, 2.4, 2.46, 2.46]}, "guest's Bader charge, e": 1.15, "guest's Bader volume, Å³": 9.9, "guest's moment, μB": -0.03, "relaxation volume, Å³": 1.6, "atoms around the guest (x y z from it, Å)": "P -1.52 -0.97 1.56; P -1.52 -0.97 -1.56; P 0.08 1.82 -1.56; P 0.08 1.82 1.56; P 1.51 -0.92 1.72; P 1.51 -0.92 -1.72; Mo -3.15 -0.04 0.00; Mo -1.53 2.77 0.00; Mo 0.01 0.01 -3.22; Mo 0.01 0.01 3.22; Mo -1.55 -2.84 0.00; Mo 2.96 -1.34 0.00; Mo 1.70 2.77 0.00"}, "path": {"about": "Energies here are r²SCAN's with the quicker settings, over form A, which is the lowest with the final ones. These hops can be repeated without end, and each round advances the guest by 2.8 Å along [1 -1 0] on average.", "forms": {"A": {"energy, eV": 0.0, "form": "The guest is on a site of Mo, 0.0 Å from its centre. Empty site: Mo (5.6 Å from the guest)."}, "B": {"energy, eV": 0.05, "form": "The guest is on a site of Mo, 0.01 Å from its centre. Empty site: Mo (3.2 Å from the guest)."}, "C": {"energy, eV": 3.6, "form": "The guest is on a site of Mo, 0.19 Å from its centre. Empty or shared sites: Mo (3.4 Å from the guest), Mo (3.4 Å from the guest). An atom of Mo (2.6 Å from the guest) lies off the sites, 2.28 Å from an atom of P."}}, "hops": [{"from": "B", "to": "C", "in which": "an atom of Mo moves 1.69 Å", "top, eV": 3.74}, {"from": "C", "to": "B", "in which": "an atom of Mo moves 1.69 Å", "top, eV": 3.74}, {"from": "B", "to": "B", "in which": "an atom of Mo moves 3.26 Å", "top, eV": 3.87}, {"from": "B", "to": "B", "in which": "the guest moves 3.25 Å", "top, eV": 2.74}]}, "run_times": ["r²SCAN relaxation of the perfect supercell, in our DFT code (128 atoms): 72 s on 16 vCPUs (AMD EPYC).", "r²SCAN single points at the full cutoff, on the fine mesh with a search for lower electronic states, and on the coarse mesh, in our DFT code (128 atoms): 1,116 s on 16 vCPUs (Intel Xeon).", "single points in PBEsol, RPBE, optB86b-vdW, in our DFT code, 2 runs (127 to 128 atoms): 131 to 164 s each on 8 vCPUs (AMD EPYC).", "relaxations of a reference crystal or molecule in each functional, in our DFT code, 8 runs (1 to 8 atoms): 5 to 62 s each on 8 vCPUs (AMD EPYC).", "a search for forms and paths with the learned potential PET-OMat-S 1.0, which only proposes structures (127 atoms): 1,104 s on 8 vCPUs (AMD EPYC).", "a stretch of the search for the lowest path, which is many r²SCAN relaxations and elastic bands, in our DFT code (127 atoms): 829 s on one H100.", "r²SCAN single points at the full cutoff, on the fine mesh with a search for lower electronic states, and on the coarse mesh, in our DFT code, 9 runs (127 to 128 atoms): 31 to 81 s each on one H100.", "single points in PBEsol, RPBE, optB86b-vdW, in our DFT code, 2 runs (127 to 128 atoms): 12 to 167 s each on one H100.", "a search for single sites' forms with the learned potential PET-OMat-S 1.0, which only proposes structures, 2 runs (127 to 128 atoms): 37 to 412 s each on 4 vCPUs (AMD EPYC).", "r²SCAN relaxations of one site, in our DFT code, 2 runs (127 to 128 atoms): 73 to 291 s each on 8 vCPUs (AMD EPYC, AMD EPYC 9755).", "r²SCAN single points at the full cutoff, on the fine mesh with a search for lower electronic states, and on the coarse mesh, in our DFT code (127 atoms): 407 s on 32 vCPUs (AMD EPYC)."]}